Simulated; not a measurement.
{"material": "amorphous SiO₂/largely crystalline HfO₂ with an oxide layer of 75% Ge and 25% Nb", "family": "dipole layers between amorphous silica and largely crystalline hafnia", "design": {"dopant": "Nb", "codopant": "Ge", "share": 75}, "added_cations_1e14_per_cm2": {"Ge": 5.44, "Nb": 1.81}, "method": "Learned potentials made this structure. NEP89 quenched the two films, and PET-MAD relaxed them, and then, with every mass set to 25 u, melted the middle of the stack at 5000 K, held it at 3200 K for 4.5 ps, cooled it to 1400 K in 9 ps and then to 100 K, and relaxed it. r²SCAN at 500 eV (PAW, Γ point, dipole correction) then relaxed it for up to 12 steps, towards 0.12 eV/Å. Atoms tagged 0 stayed where the potentials put them, and those tagged 2 moved as one body. The undoped stacks' and crystalline oxides' values were calculated beforehand in the DFT code, with the same PAW files. A threshold shift is the vacuum step of a blank, which is the same stack with a layer of HfO₂, less this stack's.", "check_against_measurements": "This method missed its check: for six elements, differences between mean shifts were 0.32 V off, where 0.25 was allowed and predicting no change gives 0.44. That supports a large change's direction, and not its size. The other quantities are unchecked. No measured shift was compared for Ge. No measured shift was compared for Nb.", "limits": "There is no silicon channel, gate metal or fixed charge, and the layer was put at the interface by hand. The potentials have no explicit long-range electrostatics. PET-MAD's energies favour large dipoles more than r²SCAN's do, so it probably exaggerates differences between layers. The slab's free faces can set its gap. The melt's height is fixed by an assumed volume for each oxide, which the added thickness mostly repeats.", "note": "This is one small glass. Its step scatters from glass to glass by 0.6 to 1.2 V, depending on the layer, so only the mean of many is a prediction. A state's shares are as the DFT code divides it among the atoms, and another division would give other shares.", "zero_of_the_shifts": "The blank only adds HfO₂ to HfO₂, which should shift nothing, yet its vacuum step lies 0.26 ± 0.05 V from that of the stack with no layer, for an unknown cause. So the zero of these shifts is unsure by about that much, and those from the blank were mostly more negative than the measured ones. This layer's mean shift is negative from the blank and positive from the stack with no layer, so the calculation doesn't show which way it moves a threshold.", "threshold_shift_of_all_cells_V": {"mean": -0.084, "standard_error": 0.078, "cells": 128, "mean_from_the_stack_with_no_layer": 0.18}, "r2SCAN": {"vacuum_step_hafnia_less_silica_eV": -1.519, "slab_gap_eV": 4.172, "highest_filled_state_shares": {"O": 0.95, "Si": 0.0, "Hf": 0.05, "Nb": 0.0, "Ge": 0.0}, "lowest_empty_state_shares": {"O": 0.34, "Si": 0.0, "Hf": 0.14, "Nb": 0.51, "Ge": 0.01}, "threshold_shift_V": -0.107, "largest_force_left_eV_per_angstrom": 0.071, "dopants": {"Ge": {"effective_coordination_number": 4.12, "oxygen_bond_angstrom": 1.764, "share_of_its_oxygens_on_Si": 0.36, "share_of_its_oxygens_on_Hf": 0.5}, "Nb": {"effective_coordination_number": 4.35, "oxygen_bond_angstrom": 1.872, "share_of_its_oxygens_on_Si": 0.11, "share_of_its_oxygens_on_Hf": 0.78}}, "Si_O_Si_bridges": 42, "oxygens_on_one_Si": 12, "O_O_bonds": 0}, "structure_from_the_learned_potentials": {"cell_angstrom": [10.5, 10.5, 29.0], "elements": "O Si O O O O O O O O O O O Si Si Si O O Si Si O O O O Si Si O Si Si O Si O Si O O O O Si O Si Si O O O Si O O O O O Si O O O O O O O Si O Si O Si O O Si Si Si Si O O O O Hf O O O Hf O O O Hf O O Hf O O Hf Hf O O Hf O O O O Hf O O O O Hf Hf O Hf O Hf Hf O Hf O O O Hf O O Hf O O Hf O O O Hf Hf O Hf O O O O Hf Hf O O Hf O O O O O Hf O O O O Nb O O O Ge O Nb O O Ge O O Ge O Ge Ge O O Ge O O O O", "tags": "1001100011101111001100100000111001101100011111010110100111100001110011001211212221112211222111111221212222212112122211212211211122122112211122211111111111111111111111111", "positions_angstrom": [[9.293, 9.942, 12.324], [8.002, 7.991, 5.961], [7.133, 3.147, 7.332], [9.681, 4.989, 11.5], [1.243, 6.278, 10.38], [8.863, 3.274, 5.424], [6.727, 7.056, 5.574], [1.797, 2.548, 8.411], [9.931, 7.401, 12.03], [7.066, 7.779, 12.522], [3.388, 7.752, 9.856], [3.029, 1.208, 6.497], [1.018, 9.124, 11.159], [9.404, 10.157, 13.939], [9.575, 3.414, 11.737], [4.446, 9.506, 13.792], [7.755, 9.486, 5.299], [6.931, 1.698, 5.075], [4.105, 4.125, 12.076], [1.647, 0.058, 10.824], [6.109, 5.636, 7.707], [7.339, 0.576, 7.435], [10.368, 2.827, 10.448], [2.779, 5.827, 8.312], [5.842, 5.8, 6.12], [6.678, 1.872, 8.202], [9.803, 2.257, 7.879], [6.895, 0.259, 5.876], [4.032, 9.234, 9.58], [1.298, 5.731, 12.919], [0.314, 6.102, 11.685], [10.271, 7.116, 8.092], [10.006, 3.238, 6.561], [1.694, 0.954, 12.162], [5.366, 3.246, 11.535], [5.298, 10.439, 5.879], [5.71, 6.516, 10.401], [6.768, 3.087, 10.783], [10.113, 4.796, 7.007], [2.876, 5.554, 6.713], [8.895, 7.682, 8.75], [6.877, 4.304, 9.764], [8.075, 6.46, 9.347], [6.945, 1.819, 9.784], [9.938, 8.839, 11.33], [3.105, 2.986, 12.633], [8.03, 8.326, 7.545], [3.496, 5.113, 10.9], [1.516, 6.285, 6.128], [8.493, 0.969, 14.299], [2.819, 1.498, 13.21], [4.183, 9.732, 8.044], [8.008, 3.0, 11.807], [0.881, 2.665, 5.912], [4.234, 6.1, 5.989], [9.169, 8.776, 9.906], [4.106, 0.44, 13.13], [3.146, 10.371, 10.294], [2.782, 6.22, 9.884], [3.01, 3.944, 6.519], [10.464, 6.344, 6.668], [6.355, 4.455, 5.304], [4.367, 0.51, 7.082], [10.139, 3.044, 13.232], [0.674, 0.598, 9.638], [6.629, 5.783, 9.257], [2.219, 2.569, 6.831], [7.271, 3.165, 5.719], [0.382, 2.09, 9.104], [5.501, 9.194, 10.313], [9.401, 7.14, 5.662], [5.075, 1.674, 7.985], [7.457, 7.308, 20.228], [9.135, 10.127, 23.497], [0.699, 10.27, 19.755], [5.983, 9.59, 19.351], [5.635, 8.663, 22.104], [8.944, 6.027, 19.679], [2.135, 0.886, 21.917], [2.136, 3.412, 22.106], [7.385, 0.92, 23.873], [8.423, 5.488, 16.054], [8.672, 9.548, 19.237], [4.93, 0.927, 17.638], [7.384, 7.545, 22.394], [3.883, 6.171, 23.865], [9.474, 5.944, 14.429], [1.239, 0.645, 16.11], [2.135, 10.128, 23.499], [3.886, 8.979, 23.925], [9.133, 0.881, 21.914], [2.04, 8.839, 19.353], [3.863, 2.215, 20.287], [4.05, 6.769, 15.418], [8.97, 2.198, 18.417], [1.197, 7.419, 15.36], [5.545, 7.653, 19.487], [3.885, 0.921, 23.869], [2.135, 8.661, 22.106], [4.511, 8.27, 17.691], [5.636, 6.137, 21.912], [2.806, 7.88, 16.458], [3.885, 2.296, 22.398], [9.135, 3.406, 22.109], [5.635, 4.88, 23.494], [7.382, 3.731, 23.924], [3.883, 7.547, 22.396], [2.026, 5.817, 19.766], [7.384, 8.979, 23.921], [5.356, 0.94, 19.609], [3.632, 7.468, 20.242], [0.386, 3.728, 23.924], [3.4, 4.661, 18.892], [5.636, 10.13, 23.497], [9.136, 8.658, 22.106], [0.382, 6.169, 23.874], [0.012, 3.417, 17.755], [7.028, 6.792, 15.364], [9.138, 6.13, 21.913], [2.126, 1.375, 19.743], [2.129, 6.135, 21.915], [3.886, 3.73, 23.923], [10.37, 2.251, 15.954], [9.373, 0.789, 19.878], [0.384, 7.541, 22.399], [10.493, 4.894, 16.423], [5.28, 9.793, 16.731], [0.345, 4.83, 19.285], [0.386, 8.978, 23.925], [7.384, 6.172, 23.865], [9.021, 7.051, 17.701], [2.134, 4.879, 23.497], [7.384, 2.293, 22.399], [0.565, 7.385, 20.238], [2.071, 7.07, 18.171], [0.385, 2.293, 22.398], [5.635, 3.413, 22.103], [8.715, 8.847, 14.663], [0.389, 10.303, 14.501], [0.342, 2.218, 20.315], [5.638, 0.887, 21.917], [9.135, 4.878, 23.497], [0.383, 0.918, 23.869], [2.334, 4.622, 15.23], [4.382, 8.293, 12.702], [5.848, 5.986, 18.402], [8.824, 8.961, 17.512], [1.526, 2.008, 17.875], [5.956, 9.422, 14.518], [3.394, 10.274, 19.72], [4.931, 4.555, 18.043], [3.657, 9.448, 15.25], [0.806, 5.743, 14.76], [7.834, 4.505, 20.318], [10.065, 10.155, 16.997], [5.661, 7.905, 11.488], [8.069, 3.682, 15.275], [7.345, 1.77, 20.179], [9.195, 2.526, 14.649], [2.083, 9.626, 17.383], [4.018, 5.088, 15.045], [7.616, 3.313, 19.076], [8.484, 4.56, 17.971], [4.604, 4.962, 13.391], [7.188, 8.093, 14.252], [4.918, 4.244, 16.305], [7.199, 9.46, 16.831], [5.913, 3.164, 18.614], [2.418, 1.521, 14.764]]}, "structure_after_r2SCAN": {"cell_angstrom": [10.5, 10.5, 29.0], "elements": "O Si O O O O O O O O O O O Si Si Si O O Si Si O O O O Si Si O Si Si O Si O Si O O O O Si O Si Si O O O Si O O O O O Si O O O O O O O Si O Si O Si O O Si Si Si Si O O O O Hf O O O Hf O O O Hf O O Hf O O Hf Hf O O Hf O O O O Hf O O O O Hf Hf O Hf O Hf Hf O Hf O O O Hf O O Hf O O Hf O O O Hf Hf O Hf O O O O Hf Hf O O Hf O O O O O Hf O O O O Nb O O O Ge O Nb O O Ge O O Ge O Ge Ge O O Ge O O O O", "tags": "1001100011101111001100100000111001101100011111010110100111100001110011001211212221112211222111111221212222212112122211212211211122122112211122211111111111111111111111111", "positions_angstrom": [[9.275, 9.938, 12.248], [8.002, 7.991, 5.961], [7.133, 3.147, 7.332], [9.674, 4.957, 11.333], [1.237, 6.318, 10.326], [8.863, 3.274, 5.424], [6.727, 7.056, 5.574], [1.797, 2.548, 8.411], [9.894, 7.371, 11.958], [7.114, 7.837, 12.408], [3.41, 7.755, 9.844], [3.029, 1.208, 6.497], [1.013, 9.086, 11.124], [9.383, 10.203, 13.845], [9.57, 3.401, 11.67], [4.46, 9.561, 13.637], [7.755, 9.486, 5.299], [6.931, 1.698, 5.075], [4.077, 4.104, 11.96], [1.634, 0.014, 10.756], [6.109, 5.636, 7.707], [7.339, 0.576, 7.435], [10.377, 2.727, 10.444], [2.779, 5.827, 8.312], [5.842, 5.8, 6.12], [6.678, 1.872, 8.202], [9.803, 2.257, 7.879], [6.895, 0.259, 5.876], [4.051, 9.231, 9.565], [1.245, 5.672, 12.822], [0.281, 6.081, 11.594], [10.271, 7.116, 8.092], [10.006, 3.238, 6.561], [1.629, 0.934, 12.074], [5.354, 3.234, 11.463], [5.298, 10.439, 5.879], [5.705, 6.477, 10.378], [6.774, 3.073, 10.755], [10.113, 4.796, 7.007], [2.876, 5.554, 6.713], [8.895, 7.682, 8.75], [6.924, 4.287, 9.739], [8.074, 6.47, 9.357], [6.954, 1.796, 9.776], [9.929, 8.819, 11.288], [3.037, 2.975, 12.435], [8.03, 8.326, 7.545], [3.487, 5.109, 10.814], [1.516, 6.285, 6.128], [8.441, 0.999, 14.16], [2.784, 1.508, 13.063], [4.183, 9.732, 8.044], [8.004, 2.99, 11.786], [0.881, 2.665, 5.912], [4.234, 6.1, 5.989], [9.166, 8.802, 9.868], [4.084, 0.477, 12.964], [3.156, 10.348, 10.29], [2.775, 6.243, 9.858], [3.01, 3.944, 6.519], [10.464, 6.344, 6.668], [6.355, 4.455, 5.304], [4.367, 0.51, 7.082], [10.122, 3.091, 13.176], [0.695, 0.532, 9.534], [6.646, 5.765, 9.244], [2.219, 2.569, 6.831], [7.271, 3.165, 5.719], [0.389, 2.047, 9.077], [5.542, 9.19, 10.238], [9.401, 7.14, 5.662], [5.075, 1.674, 7.985], [7.283, 7.439, 19.966], [8.974, 10.277, 23.228], [0.569, 10.399, 19.514], [5.794, 9.721, 18.894], [5.474, 8.814, 21.835], [8.74, 6.116, 19.424], [1.974, 1.036, 21.648], [1.975, 3.562, 21.836], [7.225, 1.07, 23.604], [8.285, 5.536, 15.851], [8.522, 9.617, 19.0], [4.691, 1.078, 17.395], [7.223, 7.695, 22.125], [3.723, 6.321, 23.596], [9.362, 5.944, 14.242], [1.2, 0.785, 15.964], [1.975, 10.279, 23.23], [3.725, 9.129, 23.656], [8.972, 1.031, 21.645], [1.916, 8.97, 19.112], [3.708, 2.364, 20.029], [3.876, 6.737, 15.24], [8.796, 2.272, 18.17], [1.08, 7.452, 15.168], [5.383, 7.734, 19.209], [3.725, 1.071, 23.6], [1.975, 8.812, 21.837], [4.412, 8.265, 17.428], [5.475, 6.288, 21.643], [2.716, 7.975, 16.202], [3.724, 2.446, 22.129], [8.974, 3.557, 21.84], [5.474, 5.03, 23.225], [7.221, 3.881, 23.655], [3.723, 7.697, 22.126], [1.843, 5.964, 19.509], [7.223, 9.129, 23.651], [5.182, 1.086, 19.346], [3.489, 7.594, 19.987], [0.226, 3.878, 23.655], [3.181, 4.758, 18.634], [5.475, 10.28, 23.228], [8.976, 8.808, 21.837], [0.222, 6.319, 23.605], [-0.123, 3.483, 17.627], [6.916, 6.887, 15.218], [8.978, 6.28, 21.644], [1.985, 1.494, 19.517], [1.969, 6.285, 21.646], [3.725, 3.88, 23.654], [10.266, 2.332, 15.822], [9.222, 0.858, 19.617], [0.224, 7.692, 22.13], [10.343, 4.968, 16.297], [5.211, 9.906, 16.648], [0.149, 4.982, 19.101], [0.225, 9.128, 23.656], [7.224, 6.322, 23.596], [8.847, 7.135, 17.473], [1.974, 5.029, 23.228], [7.223, 2.444, 22.13], [0.456, 7.56, 19.987], [1.925, 7.216, 17.924], [0.225, 2.443, 22.129], [5.474, 3.563, 21.834], [8.707, 8.891, 14.598], [0.364, 10.373, 14.394], [0.177, 2.36, 20.014], [5.477, 1.037, 21.648], [8.974, 5.028, 23.228], [0.222, 1.068, 23.6], [2.182, 4.577, 15.115], [4.404, 8.306, 12.595], [5.669, 6.015, 18.23], [8.731, 9.067, 17.257], [1.45, 2.156, 17.663], [5.965, 9.528, 14.338], [3.276, 10.4, 19.524], [4.738, 4.6, 17.846], [3.651, 9.483, 15.067], [0.692, 5.75, 14.646], [7.628, 4.605, 20.091], [10.024, 10.254, 16.869], [5.688, 7.898, 11.405], [7.932, 3.709, 15.112], [7.193, 1.859, 19.938], [9.089, 2.572, 14.524], [2.051, 9.763, 17.162], [3.853, 5.057, 14.891], [7.448, 3.393, 18.852], [8.301, 4.642, 17.772], [4.534, 4.922, 13.288], [7.163, 8.188, 14.126], [4.788, 4.24, 16.13], [7.158, 9.715, 16.596], [5.735, 3.223, 18.424], [2.418, 1.582, 14.622]]}, "run_times": ["melt and quench of 2 cells with the learned potential PET-MAD, 64 runs (169 atoms): 3,325 to 6,371 s each on 4 vCPUs (AMD EPYC, Intel Xeon).", "r²SCAN relaxation, 128 runs (169 atoms): 109 to 1,990 s each on 16 vCPUs (AMD EPYC, Intel Xeon).", "HSE06 single point, 4 runs (169 atoms): 419 to 728 s each on 16 vCPUs (AMD EPYC, Intel Xeon)."]}